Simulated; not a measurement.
{"title": "The residual resistivity of PtAl (B20) with a long-range order of 0.00", "composition, at.%": {"Al": 50.0, "Pt": 50.0}, "the perfect crystal": "PtAl (B20), P2_13 (198)", "series": ["The residual resistivity of PtAl (B20) as it loses its order", "The residual resistivity of aluminides with a long-range order of about 0"], "method": "The Kubo–Greenwood formula, summed by our own script on the levels and velocities of plane-wave PAW DFT in VASP 6.6.1, in r²SCAN, PBEsol and LDA, all on structures that PBEsol relaxed at 400 eV on 2×2×2 k-points. Each method has one self-consistent run on each cell, on 8 other inequivalent k-points, at 400 eV, with a Gaussian smearing of 0.1 eV and the PBE PAW datasets Al and Pt. The runs have no spin, and no moments were tried. A periodic cell conducts perfectly by itself, so each one's conductivity, as a mean over directions, was summed with an added scattering rate η of 0.1 to 0.5 eV (a Lorentzian's half width), and fitted to 1/(ρ + aη) + cη. The result is the cells' mean ρ, and the extrapolation is our own. The atoms are at rest, so it leaves out phonons, as well as grain boundaries, surfaces, spin–orbit coupling and localisation beyond the cell.", "structures found by": "Three supercells of different shapes each had 96 Al and 96 Pt sites. In each, 48 random atoms of each element swapped places. The long-range order is 1 less the shares of each element's sites that hold the other, so that 0 is random. Each cell was shaken and relaxed on the learned potential PET-MAD, and PBEsol then relaxed its atoms and its cell. The disorder is frozen in, and wasn't annealed. We didn't calculate whether the crystal would hold so much, or would hold it in this form, so a real film may instead have other defects, clusters or a second phase.", "our tests": "We compared about 680 of our results with about 3 defects for each 100 sites, in PBEsol, with the dilute limit by another method and program, which they needn't match exactly. In hosts with ample carriers, about 530 defects with no spin gave a median of 0.99 times that limit, with four fifths between 0.78 and 1.22 times, and all between 0.3 and 2.5. Another 70 weak scatterers, whose limit is under 5 µΩ·cm, gave 0.8 to 2.3 times, and 34 that were run with spin 0.2 to 1.9. In semimetals and other hosts with few carriers, 46 gave 0.1 to 3.3 times. That leaves out the cases that we call unresolved and ten whose guests lay in another place, and no larger amount was compared. The functionals share these errors, so their spread is no bound on them.", "lab check": "This method narrowly passed its lab check on crystals. r²SCAN (or PBEsol, for three with moments) was off by a factor of 1.32 on average, where our limit for passing is 1.35, against the measured residual resistivities of 21 crystals with 2 to 26% of vacancies or solutes. It gave 0.6 to 1.3 times the measured value, but 3.5 times for one nitride whose perfect crystal is unstable. It put in the right order all ten pairs that differ only in amount, and whose measured values differ by over 20%. None had interstitials or exchanged atoms, and none was of NiAl, TiN, Ru, Mo, Rh or Ir.", "doubts": ["Some of these results are doubtful; see the notes after them."], "results": {"r²SCAN": {"the residual resistivity, in µΩ·cm": 136, "the same from each cell alone, µΩ·cm": [131, 137, 140], "the same from η of 0.2 to 0.6 eV, µΩ·cm": 139, "states at the Fermi level, per eV and atom": 0.3, "energy over the perfect crystal, eV per atom": 0.272}, "PBEsol": {"the residual resistivity, in µΩ·cm": 133, "the same from each cell alone, µΩ·cm": [129, 133, 136], "the same from η of 0.2 to 0.6 eV, µΩ·cm": 136, "states at the Fermi level, per eV and atom": 0.32, "the perfect crystal's states there": 0.12, "energy over the perfect crystal, eV per atom": 0.27}, "LDA": {"the residual resistivity, in µΩ·cm": 132, "the same from each cell alone, µΩ·cm": [128, 132, 135], "the same from η of 0.2 to 0.6 eV, µΩ·cm": 135, "states at the Fermi level, per eV and atom": 0.32, "the perfect crystal's states there": 0.12, "energy over the perfect crystal, eV per atom": 0.271}}, "the methods' range, as % of their mean": 3, "each element's rough share of the states at the Fermi level within the atoms' spheres, in r²SCAN, %": {"Al": 14, "Pt": 87}, "the relaxed cells, in PBEsol": {"density, g/cm³": 11.9, "the perfect crystal's density, g/cm³": 12.8, "swelling over the perfect crystal with as many sites, % by volume (unsure by 0.5 points or more)": 7.3, "the largest principal strain of any cell against the perfect crystal, at equal volumes, % (unsure by up to 2 points)": 9.5, "rms move of the atoms from their sites, Å": 1.14, "shortest and typical distance from an atom of the first element to the nearest of the second, Å": {"Al–Al": [2.61, 2.77], "Al–Pt": [2.34, 2.48], "Pt–Pt": [2.61, 2.76]}}, "the first cell": {"vectors, Å": [[0.103, -10.267, -10.07], [-0.031, -9.519, 9.319], [-15.564, 0.05, 0.109]], "atoms, Å": [["Al", -6.67, -9.87, 3.01], ["Al", -6.95, -14.29, 1.99], ["Al", -8.94, -12.34, 0.83], ["Al", -10.18, -10.53, 2.96], ["Al", -6.66, -9.33, -1.63], ["Al", -8.04, -6.57, -3.4], ["Al", -9.37, -9.11, -3.56], ["Al", -6.88, -5.31, -1.16], ["Al", -8.98, -6.4, 0.7], ["Al", -7.94, -7.02, 4.37], ["Al", -10.06, -9.48, 0.29], ["Al", -7.16, -4.25, 4.17], ["Al", -5.37, -15.33, -1.92], ["Al", -6.48, -8.85, 5.87], ["Al", -10.28, -8.28, 4.5], ["Al", -8.45, -15.55, -3.05], ["Al", -6.94, -17.59, -1.89], ["Al", -8.5, -12.67, 5.69], ["Al", -8.76, -10.19, 7.48], ["Al", -5.5, -11.65, -3.73], ["Al", -7.48, -3.78, 1.17], ["Al", -9.92, -3.67, 2.61], ["Al", -9.74, -2.44, 0.03], ["Al", -9.45, -10.29, -6.08], ["Al", -7.5, -0.9, 0.84], ["Al", -8.41, -12.11, -3.49], ["Al", -4.3, -10.88, -0.55], ["Al", -8.72, -17.54, 1.06], ["Al", -10.15, -18.38, -1.3], ["Al", -6.1, -8.8, -4.84], ["Al", -6.02, -17.06, 1.64], ["Al", -5.37, -12.66, 3.93], ["Al", -3.25, -10.81, 2.19], ["Al", -2.09, -13.17, 3.22], ["Al", -0.78, -11.4, 0.53], ["Al", -0.75, -5.15, -1.45], ["Al", -4.02, -7.86, -0.88], ["Al", -4.22, -6.86, 1.75], ["Al", -2.25, -5.04, 2.82], ["Al", -1.12, -7.12, 1.32], ["Al", -1.77, -8.71, 5.82], ["Al", -3.46, -6.66, 4.95], ["Al", -4.16, -9.71, 4.93], ["Al", -2.5, -18.45, -0.79], ["Al", -1.0, -15.42, -4.33], ["Al", -1.38, -1.08, 0.24], ["Al", -3.39, -12.27, 5.94], ["Al", -3.8, -10.51, 7.95], ["Al", -15.19, -11.47, 4.68], ["Al", -3.2, -3.19, 1.14], ["Al", -4.97, -10.12, -8.57], ["Al", -5.33, -12.66, -7.16], ["Al", -2.81, -11.06, -4.41], ["Al", -4.17, -14.24, -4.33], ["Al", -1.52, -13.86, -1.09], ["Al", -0.34, -12.77, -5.47], ["Al", -1.74, -6.33, -5.34], ["Al", -2.4, -10.81, -7.33], ["Al", -3.07, -15.81, 0.09], ["Al", -4.06, -15.2, 2.46], ["Al", -1.7, -8.65, -3.16], ["Al", -0.86, -17.28, 1.55], ["Al", -11.8, -14.35, 1.42], ["Al", -13.59, -10.99, -0.28], ["Al", -14.4, -13.48, 1.72], ["Al", -14.04, -15.83, -0.08], ["Al", -12.59, -12.21, 3.78], ["Al", -12.19, -9.22, -3.87], ["Al", -13.17, -6.79, -3.57], ["Al", -11.28, -6.2, -1.71], ["Al", -12.67, -9.29, 1.65], ["Al", -13.44, -7.76, -0.74], ["Al", -0.29, -9.22, 3.05], ["Al", -12.47, -7.14, 3.19], ["Al", -10.68, -15.1, -0.9], ["Al", -12.43, -8.2, 6.29], ["Al", -15.02, -17.32, -2.75], ["Al", -12.92, -15.51, -2.67], ["Al", -11.4, -5.21, 5.01], ["Al", -15.17, -2.62, -1.5], ["Al", -14.06, -4.25, -3.59], ["Al", -13.91, -9.76, 7.98], ["Al", -11.92, -3.32, -1.62], ["Al", -10.82, -11.05, 5.78], ["Al", -11.5, -12.63, -5.8], ["Al", -11.51, -4.81, 0.59], ["Al", -15.04, -4.91, 3.27], ["Al", -14.3, -3.9, 0.82], ["Al", -13.79, -12.59, -7.11], ["Al", -10.87, -12.03, -1.29], ["Al", -13.29, -12.21, -2.91], ["Al", -12.26, -10.01, -8.66], ["Al", -15.02, -10.1, -6.85], ["Al", -14.96, -18.51, -0.18], ["Al", -14.7, -6.22, -5.95], ["Al", -10.51, -6.69, -6.33], ["Pt", -10.38, -13.01, 3.01], ["Pt", -9.32, -14.92, 1.2], ["Pt", -7.77, -12.13, 3.11], ["Pt", -5.44, -11.91, 1.58], ["Pt", -5.31, -4.88, 0.71], ["Pt", -9.2, -7.6, -1.49], ["Pt", -6.69, -7.46, 0.0], ["Pt", -5.66, -7.18, -2.72], ["Pt", -4.78, -5.01, 3.49], ["Pt", -8.79, -8.51, 2.36], ["Pt", -5.49, -7.82, 3.8], ["Pt", -7.19, -5.99, 2.35], ["Pt", -8.78, -7.9, 6.55], ["Pt", -10.74, -16.57, -2.9], ["Pt", -6.09, -6.16, 5.93], ["Pt", -6.18, -9.59, 8.23], ["Pt", -6.48, -4.56, -3.46], ["Pt", -8.54, -10.23, 4.96], ["Pt", -8.53, -14.68, 3.94], ["Pt", -7.45, -2.7, -1.19], ["Pt", -5.76, -11.31, 6.01], ["Pt", -9.73, -10.42, -8.6], ["Pt", -7.9, -12.41, -7.06], ["Pt", -7.52, -10.23, 0.66], ["Pt", -6.64, -13.81, -3.5], ["Pt", -8.73, -13.56, -1.37], ["Pt", -9.32, -13.83, -5.0], ["Pt", -8.88, -10.56, -1.67], ["Pt", -6.46, -11.93, -1.3], ["Pt", -5.99, -6.33, -5.47], ["Pt", -7.12, -9.74, -7.18], ["Pt", -7.27, -15.85, -0.25], ["Pt", -8.41, -7.98, -5.51], ["Pt", -1.98, -10.89, 4.38], ["Pt", -1.03, -14.84, 1.65], ["Pt", -2.86, -12.84, 0.82], ["Pt", -5.08, -14.31, 0.37], ["Pt", -0.4, -10.79, -3.98], ["Pt", -3.69, -7.75, -4.78], ["Pt", -4.43, -9.62, -2.9], ["Pt", -2.74, -6.42, -2.45], ["Pt", -0.52, -7.62, -1.18], ["Pt", -0.04, -6.4, -3.62], ["Pt", -0.89, -6.82, 4.0], ["Pt", -2.24, -9.27, 0.38], ["Pt", -2.66, -5.49, 0.25], ["Pt", -4.92, -9.16, 1.24], ["Pt", -2.78, -8.53, 3.08], ["Pt", -0.85, -16.55, -0.87], ["Pt", -3.92, -8.16, 7.01], ["Pt", -2.96, -15.8, -2.69], ["Pt", -1.08, -13.33, 5.56], ["Pt", -4.44, -4.36, -1.78], ["Pt", -3.73, -4.9, -4.55], ["Pt", -2.1, -2.94, -1.15], ["Pt", -1.48, -9.12, -5.82], ["Pt", -5.24, -2.18, 0.37], ["Pt", -4.68, -10.57, -5.94], ["Pt", -2.97, -13.04, -6.3], ["Pt", -0.77, -2.92, 2.14], ["Pt", -15.37, -12.05, -1.57], ["Pt", -1.86, -13.25, -3.59], ["Pt", -4.09, -13.16, -1.95], ["Pt", -2.19, -10.88, -1.85], ["Pt", -3.44, -8.3, -7.52], ["Pt", -4.82, -17.48, -0.58], ["Pt", -12.4, -9.57, 4.16], ["Pt", -14.32, -11.13, 2.39], ["Pt", -11.55, -11.49, 1.03], ["Pt", -9.46, -4.64, -1.09], ["Pt", -14.1, -9.53, -2.26], ["Pt", -14.42, -8.54, -4.84], ["Pt", -13.66, -5.19, -1.25], ["Pt", -10.72, -7.07, -3.93], ["Pt", -10.06, -6.13, 3.06], ["Pt", -15.04, -9.1, 0.76], ["Pt", -14.15, -6.47, 1.39], ["Pt", -11.39, -7.38, 0.69], ["Pt", -13.83, -6.3, 5.18], ["Pt", -14.9, -8.91, 5.6], ["Pt", -12.8, -17.85, -1.38], ["Pt", -11.32, -10.34, 8.23], ["Pt", -10.71, -4.15, -3.63], ["Pt", -13.3, -11.35, 6.22], ["Pt", -14.56, -1.19, 0.83], ["Pt", -12.55, -4.59, 2.81], ["Pt", -11.77, -2.26, 1.53], ["Pt", -11.23, -13.76, -3.04], ["Pt", -13.47, -11.12, -5.15], ["Pt", -15.12, -14.66, -2.4], ["Pt", -13.64, -13.89, -4.8], ["Pt", -12.99, -13.6, -0.57], ["Pt", -10.7, -11.17, -3.99], ["Pt", -12.56, -14.71, 3.8], ["Pt", -13.66, -8.02, -7.53], ["Pt", -11.17, -17.06, 0.73]]}, "notes_on_the_results": {"doubts": ["In the relaxation up to 86% of a cell's atoms on sites moved by over 0.6 Å, so the lattice has partly rebuilt itself, and the name says only how it began.", "A cell changed its shape by 9%, which a film's surroundings might not allow.", "A relaxation stopped early, with forces of up to 0.24 eV/Å and pressures of up to 0.0 GPa."]}, "run_times": ["relaxations with the learned potential PET-MAD, and not DFT, 4 runs (192 atoms): 38 to 1,074 s each on 4 vCPUs (AMD EPYC).", "PBEsol relaxation, in VASP, 10 runs (192 atoms): 325 to 3,948 s each on 32 vCPUs (AMD EPYC, Intel Xeon).", "r²SCAN single point with optical matrix elements, in VASP, 6 runs (192 atoms): 1,382 to 2,502 s each on 32 vCPUs (AMD EPYC, Intel Xeon).", "PBEsol single point with optical matrix elements, in VASP, 6 runs (192 atoms): 783 to 1,861 s each on 32 vCPUs (AMD EPYC).", "LDA single point with optical matrix elements, in VASP, 6 runs (192 atoms): 755 to 1,504 s each on 32 vCPUs (AMD EPYC, Intel Xeon)."]}